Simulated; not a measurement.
{"formula": "GeS2", "space_group": "I4_1/acd", "property": "surface energy and band edges", "of": {"face": "(1 1 2)", "terminations": ["4 S (out of 5 S), with 3 S at 0.39 Å beneath it as cut", "S (out of 5 S), with Ge at 0.36 Å beneath it as cut"]}, "method": {"name": "r²SCAN+rVV10 on a slab", "program": "dft"}, "notes": ["The cut shares one plane's atoms unevenly between the two sides, and a face that ends in a whole plane can have very different values.", "The cut breaks 4.2 Ge–S (2.22 to 2.23 Å) bonds per nm², for the two new faces together.", "The slab's two sides differ, so its energy and stress are their means, and any pair of numbers is in the order of the terminations.", "The slab is bare and stoichiometric. A learned potential (PET-OMat) chose its cut.", "The remaining notes are on the crystal's structure and ground state.", "The gap in r²SCAN+rVV10 is typically 20 to 30% too narrow, by our tests."], "caution": "Some of these results are doubtful; see the notes after them.", "structure": {"origin_choice": 2, "cell": {"a": 11.046, "c": 18.837}, "sites": [["Ge", "32g", 0.0943, 0.1247, 0.3109], ["S", "16d", 0, 0.25, 0.0137], ["S", "16e", 0.2125, 0, 0.25], ["S", "32g", 0.0307, 0.0136, 0.8759]], "relaxed_in": "r²SCAN+rVV10", "starting_structure": "a calculated one from the Materials Project", "slab": {"atoms": 144, "thickness_A": 18.0, "surface_cell": {"a": 12.24, "b": 15.62, "gamma": 90.0}}}, "values": {"mean_surface_energy_J_per_m2": null, "ionisation_energy_eV": null, "electron_affinity_eV": null}, "ground_state": {"method": "r²SCAN+rVV10", "program": "dft", "energy_above_hull_meV_per_atom": 0, "magnetic_order": "none"}, "notes_on_the_results": {"notes": ["As cut, the slab has an electric field inside, from a polar cut or from charge that passes between its sides, and it wasn't relaxed. Another termination of this face needn't have one. Such a field tilts a slab's levels, and makes its energy depend on its thickness. So its figures are unreliable, and none is given as a value."], "on_the_method": {"known_error": "None applies, since it gives no value."}}, "run_times": {"this_property": ["The learned potential PET-OMat, first guess at the structure, which DFT may not use (48 atoms): 14 s on 4 vCPUs (AMD EPYC).", "The learned potential PET-OMat, screening and relaxations of candidate slabs, 5 runs: from 96 s (at most 128 atoms, 1 face) to 14 min (at most 200 atoms, 7 faces) on 16 vCPUs (AMD EPYC), summing to 27 min.", "r²SCAN+rVV10 relaxation in a fixed cell, 12 runs (cell with vacuum): from 67 s (96 atoms, 4 k-points, 7 steps) to 5.9 min (144 atoms, 9 k-points, 7 steps) on 16 vCPUs (AMD EPYC), summing to 33 min.", "r²SCAN+rVV10 single point, 27 runs: from 9 s (48 atoms, 16 k-points) to 5.9 min (144 atoms, 20 k-points, cell with vacuum) on 16 vCPUs, summing to 46 min.", "r²SCAN+rVV10 single point with band energies, 6 runs: from 9 s (48 atoms, 2×2×2 k-mesh, bands at 1 k-point) to 7.8 min (144 atoms, 20 k-points, bands at 14 k-points, cell with vacuum) on 16 vCPUs (AMD EPYC), summing to 26 min.", "HSE06 single point with band energies (48 atoms, 9 k-points, bands at 2 k-points): 38 s on 32 vCPUs (AMD EPYC).", "HSE06 single point, 5 runs (96 atoms, cell with vacuum): from 95 s (1 k-point) to 16 min (4 k-points) on 16 vCPUs (AMD EPYC), summing to 40 min.", "Together these used 46 vCPU-hours.", "These runs were for 7 cuts of its faces together."]}}